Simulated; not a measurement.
{"formula": "V2Mn3Al3", "space_group": "Immm", "property": "orbital make-up of the electronic states", "method": {"name": "r²SCAN, with Löwdin's projections of the states", "program": "our DFT code", "known_error": "In our tests on 61 crystals, our DFT code and VASP agreed within 0.05 eV on a centre and 1 point on a share nine times in ten, but another choice of orbitals often changes a share by 10 to 60% of itself, and typically moves a centre by 0.1 eV, or by 0.3 for an early metal's d and 0.7 for a metal's p."}, "notes": ["Our DFT code projects the states on free atoms' orbitals, made orthogonal by Löwdin's method, and our own script averages over energy, so counts and shares are approximate.", "A shell's centre is the mean energy of the middle 80% of its filled states, over all its element's atoms, and its marks are the means around their 10% and 90% points. Its count includes its share of the bonds, so a formally empty shell has one too.", "Energies are from the Fermi level, and states are counted down to −12 eV, or −17 for V 3d and Al 3p. A shell may have gaps between its marks, so its centre is a mean and needn't be a level. Weight in a distant band can pull a mark far out, and the centre too.", "Densities of states are of both spins, and are converged to about 5%, except beside narrow peaks and in dips. Those at the Fermi level are averaged over about 0.1 eV, so beside a steep edge they take in its tail.", "The rest of the states lies in shells that aren't named, such as most elements' outer s, or in no orbital, as between the atoms. Most metals' empty p shells aren't projected on, so their neighbours' counts and shares take in part of that weight.", "The remaining notes are on the crystal's structure and ground state.", "r²SCAN can give a metal moments that are too large, or that the real one lacks, and can choose the wrong order.", "r²SCAN's large moments on Mn made several metals' volumes over 5% too large in our tests."], "values": {"filled_shells": {"V 3d": {"electrons_per_atom": 4.0, "centre_eV": -1.68, "lower_mark_eV": -3.6, "upper_mark_eV": -0.7}, "Mn 3d": {"electrons_per_atom": 5.8, "centre_eV": -2.69, "lower_mark_eV": -4.4, "upper_mark_eV": -1.0}, "Al 3p": {"electrons_per_atom": 2.5, "centre_eV": -3.61, "lower_mark_eV": -7.1, "upper_mark_eV": -1.1}}, "states_at_the_fermi_level_per_eV_per_atom": 0.42, "mean_states_per_eV_per_atom_in_ranges_from_the_fermi_level": {"−1.5 to 0 eV": 0.77, "−0.3 to 0 eV": 0.31, "0 to 0.3 eV": 0.52, "0 to 1.5 eV": 0.71}, "shares_at_the_fermi_level_percent": {"Mn 3d": 46, "V 3d": 25, "Al 3p": 18, "the rest": 11}, "states_at_the_fermi_level_per_eV_per_atom_of_its_element": {"V 3d": 0.41, "Mn 3d": 0.52, "Al 3p": 0.21}}, "structure": {"cell": {"a": 3.235, "b": 4.128, "c": 16.518}, "sites": [["V", "4i", 0, 0, 0.2562], ["Mn", "2a", 0, 0, 0], ["Mn", "4j", 0.5, 0, 0.3753], ["Al", "2c", 0.5, 0.5, 0], ["Al", "4j", 0.5, 0, 0.1274]], "relaxed_in": "r²SCAN", "starting_structure": "a calculated one from the Alexandria database"}, "ground_state": {"method": "r²SCAN", "program": "our DFT code", "energy_above_hull_meV_per_atom": 30, "magnetic_order": "antiferromagnetic"}, "notes_on_the_results": {"notes": ["Within 1.5 eV of the Fermi level the density of states, per eV and atom and averaged over about 0.1 eV, is highest (1.24) at −1.25 eV. Within 1.5 eV of the Fermi level it is lowest (0.27) at −0.30 eV."]}, "run_times": {"this_property": ["Our DFT code, r²SCAN single point with density of states (16 atoms, 297 k-points, 1,280-point k-mesh for the density of states, spin-polarised): 1.7 min on 16 vCPUs (AMD EPYC)."]}}